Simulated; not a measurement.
{"formula": "CoFeF4", "space_group": "P2_1/c", "property": "relaxed structure and formation energy", "method": {"name": "r²SCAN+U (U = 2.3 eV on Co and 2.5 eV on Fe)", "program": "dft", "known_error": "On oxides and halides with a U in our tests, it missed measured formation enthalpies by 0.03 eV per atom and volumes by 1% on average. Its competing phases and elements may have used any of our builds. Put on one zero, their energies agreed within 0.13 meV per atom in nine of ten, but about one magnetic run in fifty ended in another state."}, "notes": ["A learned potential took the relaxation's first steps, and DFT finished it. No distortion of lower symmetry was looked for, except any that an order of spins or orbitals brings, so the crystal may be unstable against one.", "The hull is built from a list of measured and predicted phases of these elements, in the same method. Most of those were relaxed by a learned potential and then loosely by DFT, which in a few left the potential's cell as it was.", "The energies of the metals with a U, and of O₂, F₂ and Cl₂, each have a shift that is fitted to measured formation enthalpies.", "In our tests on fluorides of Cr and Co, the method favoured the metal's higher valence by about 0.2 eV per metal atom, which bears on the energy above the hull.", "A label such as F1 counts that element's sites, in the structure's order.", "The formation energy is relative to Co's fitted energy, Fe's fitted energy and F₂'s fitted energy.", "Our list of phases has no other structure of this formula, so none was compared.", "In our tests on five chlorides and bromides, the gap in r²SCAN with a U was up to 1.5 eV too narrow. We have tested no fluoride, whose gap may be several eV too narrow.", "r²SCAN+U can choose the wrong magnetic order, or give one to a crystal that really has none."], "caution": "Some of these results are doubtful; see the notes after them.", "structure": {"cell": {"a": 5.72, "b": 4.688, "c": 5.713, "beta": 110.66}, "sites": [["Co", "2a", 0, 0, 0], ["Fe", "2d", 0.5, 0, 0.5], ["F", "4e", 0.1479, 0.2001, 0.3403], ["F", "4e", 0.3452, 0.6956, 0.643]], "relaxed_in": "r²SCAN+U (U = 2.3 eV on Co and 2.5 eV on Fe)", "before_relaxation": {"source": "a calculated one from the Alexandria database", "space_group": "P2_1/c", "cell": {"a": 5.8, "b": 4.758, "c": 5.791, "beta": 111.27}, "sites": [["Co", "2a", 0, 0, 0], ["Fe", "2d", 0.5, 0, 0.5], ["F", "4e", 0.1483, 0.2019, 0.3407], ["F", "4e", 0.3444, 0.6954, 0.6446]]}}, "values": {"formation_energy_eV_per_atom": -2.449, "energy_above_hull_meV_per_atom": 1, "band_gap_eV": 2.77, "gap_is_direct": false, "least_direct_gap_eV": 2.8, "density_g_per_cm3": 4.42, "volume_Å3_per_atom": 11.94, "magnetic_order": "antiferromagnetic", "kind_of_order_is_decided_in_this_method": true, "net_moment_μB_per_formula_unit": 0.0, "dimensions_of_bonding": 3, "is_polar": false, "nearest_neighbours_Å": {"Fe–F": 2.0, "Co–F": 2.02}, "neighbours": {"Co": "6 F (2 at 2.02, 2 at 2.05 and 2 at 2.07 Å) [CoF₆ octahedron, angles 79 to 101°]", "Fe": "6 F (2 at 2.00, 2 at 2.11 and 2 at 2.12 Å) [FeF₆ octahedron, angles 76 to 104°]", "F1": "2 Co at 2.02 and 2.05 Å and 1 Fe at 2.11 Å", "F2": "2 Fe at 2.00 and 2.12 Å and 1 Co at 2.07 Å"}, "shortest_distances_of_other_pairs_Å": {"Co–Fe": 3.25, "Co–Co": 3.7, "Fe–Fe": 3.7}, "lowest_mixture_of_other_formulas": [{"formula": "CoF2", "space_group": "P4_2/mnm", "share_of_atoms": 0.5, "formation_energy_eV_per_atom": -2.363, "structure_is_from": "the Materials Project"}, {"formula": "FeF2", "space_group": "P4_2/mnm", "share_of_atoms": 0.5, "formation_energy_eV_per_atom": -2.537, "structure_is_from": "the Materials Project"}], "energy_above_that_mixture_meV_per_atom": 1}, "notes_on_the_results": {"notes": ["Through its 6 F, Co shares edges with 2 Fe, and corners with 4 Co (Co–F–Co 130°) and 4 Fe. Through its 6 F, Fe shares edges with 2 Co, and corners with 4 Co and 4 Fe (Fe–F–Fe 127°).", "The relaxed crystal is itself among the listed phases, one built by analogy with a form of NaMnF₄.", "Occupations of the d shells' natural orbitals, out of 1 for each spin, with U = 2.3 eV on Co and 2.5 eV on Fe: Co, majority 1.00 × 5 and minority 1.00 × 2, 0.09, 0.08, 0.03; Fe, majority 1.00 × 4, 0.99 and minority 0.99, 0.10, 0.06, 0.03 × 2.", "The electrons with a U may settle in several states, and this is the lowest that a search found in this cell.", "The band gap is indirect, from the zone-boundary point k = (0, 0.5, 0.5) to the zone-boundary point k = (0, 0.5, 0). The least direct gap lies at the zone-boundary point k = (0.5, 0.5, 0). Here k is in the reciprocal axes of the conventional cell."]}, "run_times": {"relaxation_and_ground_state": ["The learned potential PET-OMat, first guess at the structure, which DFT may not use (12 atoms): 9 s on 4 vCPUs (AMD EPYC).", "r²SCAN+U single point, 24 runs: from 8 s (12 atoms, 36 k-points, spin-polarised, light settings) to 33 s (24 atoms, 32 k-points, spin-polarised, light settings) on 4 vCPUs (AMD EPYC), summing to 10 min.", "r²SCAN+U single point, 3 runs (spin-polarised): from 9 s (24 atoms, 32 k-points, light settings) to 32 s (12 atoms, 256 k-points) on 16 vCPUs (AMD EPYC), summing to 70 s.", "r²SCAN+U search for the lowest filling of the orbitals, 2 runs (12 atoms, 3×3×3 k-mesh, spin-polarised, light settings): 20 s to 2.3 min each on 4 vCPUs (AMD EPYC).", "r²SCAN+U relaxation, 2 runs (12 atoms, spin-polarised): 19 s (64 k-points, 6 steps) and 44 s (256 k-points, 5 steps) on 16 vCPUs (AMD EPYC).", "r²SCAN+U single point with band energies, 2 runs (12 atoms, 256 k-points, spin-polarised): 19 s (bands at 51 k-points) and 28 s (bands at 224 k-points) on 16 vCPUs (AMD EPYC).", "Together these used 1.7 vCPU-hours."]}}